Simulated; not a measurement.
{"formula": "C10H10N6", "space_group": "P-1", "property": "Bader charges", "method": {"name": "r²SCAN+rVV10, with Bader's analysis of the density", "program": "our DFT code", "known_error": "In our tests on over 100 crystals, our DFT code's and VASP's mean charges of an element differed by 0.01 e in the median, and by about 0.3 e at most, in perchlorates, where our DFT code's match a calculation with all the electrons."}, "notes": ["Sites are numbered by element in the order of the structure's list, and are given only where an element's atoms differ by 0.05 e or more.", "A Bader charge is not an oxidation state: in a salt it's usually smaller, and in an alloy it also counts how the atoms share the space.", "Our own script averages the atoms' charges, and gives any maximum of the density on a bond between two like atoms of a non-metal or metalloid to those atoms.", "The remaining notes are on the crystal's structure and ground state.", "In a crystal of molecules, the gap in r²SCAN+rVV10 was typically 35 to 45% narrower than by G₀W₀ in our tests."], "values": {"mean_charges_e": {"C": 0.37, "H": 0.11, "N": -0.81}, "charges_of_unlike_sites_e": {"C1": 1.13, "C2": 0.38, "C3": 0.49, "C4": -0.02, "C5": 0.37, "C6": -0.01, "C7": 0.36, "C8": 0.51, "C9": 0.5, "C10": -0.02, "H1": 0.13, "H2": 0.18, "H3": 0.12, "H4": 0.1, "H5": 0.13, "H6": 0.13, "H7": 0.1, "H8": 0.08, "H9": 0.09, "H10": 0.1, "N1": -0.75, "N2": -0.88, "N3": -0.87, "N4": -0.87, "N5": -0.74, "N6": -0.73}, "mean_basin_volumes_Å3": {"C": 10.7, "H": 6.1, "N": 12.6}}, "structure": {"cell": {"a": 7.573, "b": 7.685, "c": 9.377, "alpha": 97.59, "beta": 101.68, "gamma": 109.63}, "sites": [["C", "2i", 0.0631, 0.3313, 0.3126], ["C", "2i", 0.0877, 0.3016, 0.0451], ["C", "2i", 0.1763, 0.9304, 0.3426], ["C", "2i", 0.2128, 0.4148, 0.9775], ["C", "2i", 0.2372, 0.1978, 0.4979], ["C", "2i", 0.2713, 0.0325, 0.4899], ["C", "2i", 0.282, 0.8916, 0.8175], ["C", "2i", 0.3355, 0.5728, 0.0916], ["C", "2i", 0.4166, 0.7076, 0.721], ["C", "2i", 0.4599, 0.8805, 0.8183], ["H", "2i", -0.0283, 0.1653, 1.0012], ["H", "2i", 0.1202, 0.4534, 0.4057], ["H", "2i", 0.1714, 0.7941, 0.2907], ["H", "2i", 0.2131, 0.3878, 0.8618], ["H", "2i", 0.2402, 1.0002, 0.869], ["H", "2i", 0.2783, 0.3194, 0.587], ["H", "2i", 0.3569, 0.9933, 0.5769], ["H", "2i", 0.4538, 0.6953, 0.085], ["H", "2i", 0.399, 0.0149, 0.1234], ["H", "2i", 0.5153, 0.6454, 0.6896], ["N", "2i", 0.0908, 0.0253, 0.2631], ["N", "2i", 0.1295, 0.188, 0.3602], ["N", "2i", 0.1463, 0.7317, 0.7239], ["N", "2i", 0.1376, 0.3936, 0.1898], ["N", "2i", 0.226, 0.6164, 0.6639], ["N", "2i", 0.2911, 0.5599, 0.2209]], "relaxed_in": "r²SCAN+rVV10", "starting_structure": "a measured one from the Crystallography Open Database"}, "ground_state": {"method": "r²SCAN+rVV10", "program": "our DFT code", "energy_above_hull_meV_per_atom": 292, "magnetic_order": "none"}, "notes_on_the_results": {"notes": ["The remaining notes are on the crystal's structure and ground state.", "Its volume ends 7% smaller than in the measured structure from which it began. The calculation leaves out thermal and zero-point expansion."]}, "run_times": {"this_property": ["Our DFT code, r²SCAN+rVV10 single point with Bader charges (52 atoms, 100 k-points): 37 s on 16 vCPUs (AMD EPYC)."]}}